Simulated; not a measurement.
{"formula": "MnFeRhSi", "space_group": "F-43m", "property": "magnetic ground state among collinear orders", "method": {"name": "r²SCAN", "program": "dft", "known_error": "On metals of V to Ni other than oxides and halides in our tests, it told rightly whether a magnet has a net moment or is an antiferromagnet in 82 of 96, made strong magnets' net moments 14% too large on average, and gave moments to 13 of 22 that have no magnetic order. Its competing phases and elements may have used any of our builds. Put on one zero, their energies agreed within 0.13 meV per atom in nine of ten, but about one magnetic run in fifty ended in another state."}, "notes": ["The moments are spins alone, and a site's is that within a sphere whose radius is about 0.4 of its atom's shortest bond.", "r²SCAN puts the magnetic metals Cr, Fe and Co too low in energy beside many of their compounds, so one that has been made can seem unstable, most of all where that element is among its competing phases.", "Plain r²SCAN's moments in the antiferromagnetic metals that we tested were about right where the measured ones are large, but 1 to 2 μB too high where those are about 2 μB or less. Plain r²SCAN also gives moments, small or large, to many metals that have no magnetic order."], "caution": "Some of these results are doubtful; see the notes after them.", "values": {"magnetic_order": "antiferromagnetic", "kind_of_order_is_decided_in_this_method": true, "net_moment_μB_per_formula_unit": 0.0, "site_moments_μB": {"Mn": [3.37, -3.37, 3.34, -3.34], "Fe": [1.69, -1.69, 1.38, -1.38], "Rh": [0.28, -0.28, 0.15, -0.15], "Si": [0.07, -0.07, 0.03, -0.03]}, "list_of_orders": [{"order": "the ground state's order (spins opposed in 1/8 of the Fe–Mn pairs at 2.50 Å, 1/4 of the Mn–Mn pairs at 4.08 Å and 1/4 of the Fe–Fe pairs at 4.08 Å)", "energy_meV_per_magnetic_atom": -5.3}, {"order": "spins opposed in 1/4 of the Fe–Mn pairs at 2.50 Å, half of the Mn–Mn pairs at 4.08 Å and half of the Fe–Fe pairs at 4.08 Å", "energy_meV_per_magnetic_atom": -2.7}, {"order": "parallel spins (0.8 μB on Fe)", "energy_meV_per_magnetic_atom": 0}, {"order": "Fe opposed to Mn (spins opposed in all of the Fe–Mn pairs at 2.50 Å, none of the Mn–Mn pairs at 4.08 Å and none of the Fe–Fe pairs at 4.08 Å) (1.9 μB on Fe)", "energy_meV_per_magnetic_atom": 173}]}, "structure": {"cell": {"a": 5.8}, "sites": [["Mn", "4a", 0, 0, 0], ["Fe", "4c", 0.25, 0.25, 0.25], ["Rh", "4d", 0.75, 0.75, 0.75], ["Si", "4b", 0.5, 0.5, 0.5]], "relaxed_in": "r²SCAN", "starting_structure": "a calculated one from the Open Quantum Materials Database"}, "ground_state": {"method": "r²SCAN", "program": "dft", "energy_above_hull_meV_per_atom": 120}, "notes_on_the_results": {"notes": ["By their coarse meshes of k-points, the list's energies can be several meV off.", "Spins are opposed in 1/8 of the Fe–Mn pairs at 2.51 Å.", "This is the lowest state found from 17 collinear starts. The list's distances and energies, per Mn or Fe atom, are from rougher runs with fewer k-points, on the structure relaxed from parallel spins. With the two compared states relaxed and with the full k-points, this state lies 23 meV per Mn or Fe atom below parallel spins. The list leaves out further states, from +10.2 up.", "In its magnetic order, a distortion strains the crystal by up to 0.8% and shifts atoms by up to 0.09 Å, which is averaged out in the structure that is given."]}}